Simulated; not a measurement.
{"step": "C6H6* → CHCHCHCHCHCH*", "abbreviations": {"C6H6": "benzene, C6H6"}, "face": "Cu(111)", "about": "Part of a network of reactions for the thermal atomic layer deposition of Cu on itself. The slab was cut from the crystal at rev-vdW-DF2's lattice (a = 3.608 Å), and is 6.2 Å thick, with its lowest 50% of atoms held. In rev-vdW-DF2's tests of this slab with Cl, CO and an adatom, a finer k-mesh than the energies' moved an energy of adsorption by up to 0.02 eV (1.4%), a wider cell (where the site was the same) by 0.03 eV (2.2%), and more held layers by 0.04 eV (3.0%), where the percentages are of those energies' mean size.", "method": "Plane-wave PAW DFT in our DFT code. rev-vdW-DF2 made the structures and vibrations, from starts that learned potentials proposed, and r²SCAN+rVV10, optB88-vdW and RPBE are single points on those structures. optB88-vdW is close kin to rev-vdW-DF2, so their agreement shows little, and RPBE has no dispersion, so it binds large fragments too weakly. A star marks what is adsorbed. Each fragment is alone in its cell on a clean face, where a film that grows is crowded and rough. Energies are electronic, with no zero-point energy unless they say so. The slab is Cu64, with its lowest 32 atoms held, in a cell of 0.90 nm² by 22.5 Å, with a dipole correction. Its k-mesh is 2×2 shifted for structures and 4×4 shifted for energies, which are extrapolated from a Gaussian smearing of 0.2 eV. Each energy had a search for lower electronic states. rev-vdW-DF2's also tested for a magnet, and the other methods have spin only where it found one. Wavenumbers are with the slab held still, so by the reduced mass the stretch of a bond to one of its atoms is too low, by up to about half where that atom is much the lighter. Reactants and products are each at their lowest found, and apart, from runs that aren't among those timed here. Free molecules and solids were relaxed in rev-vdW-DF2 too, in cells and meshes of their own, and each method has one cutoff for them and the slab. Atoms count as bonded within 1.22 times the sum of their covalent radii plus 0.1 Å, and hollows of different stacking aren't told apart.", "search": "The learned potential PET-MAD began 18 scans and 40 guesses with the bonds half made, and refined the lowest, which it also tried at 24 other places. Another learned potential climbed from 32 copies of the lowest tops. DFT tried 1 of the lowest paths, and a lower one may exist. Moves between sites and conformers are taken to be faster than the step. One calculator jumped between all these structures, which is the likely cause of any warning on its trajectory's energy.", "known_errors": ["Against 15 barriers of small molecules on Ru, Rh, Ir and NiAl, derived from measurements (three are those of functionals that match molecular beams, one of them RPBE), the mean absolute error was 0.41 eV (46% of the mean size) in rev-vdW-DF2, 0.50 (55%) in r²SCAN+rVV10, 0.35 (39%) in optB88-vdW and 0.16 (18%) in RPBE. On average rev-vdW-DF2 put the 7 from the gas 0.56 eV (77%) too low, the 5 splittings on the surface 0.29 eV (31%) too low and the 3 recombinations 0.28 eV (22%) too high. In rev-vdW-DF2, 29 differences between them of over 0.2 eV (0.87 on average) were 58% off, and 86% had the right sign. So rev-vdW-DF2 missed our pass mark (0.2 eV and 25%, with differences under 50% off and 85% right in sign). RPBE met it. Trends between faces are barely tested. No measured case had a halogen, a precursor or a large ligand, or was on Mo or a silicide.", "A random 162 steps were searched again on PET-MAD alone, about three times as hard and from another seed. In rev-vdW-DF2 its top was over 0.1 eV lower (about 14% of a typical barrier) in 24, and that much higher in 11. Only 10 of the lower ones were converged saddles that lead to the products, and those were at most 0.5 eV lower.", "As a test of the program alone, VASP made r²SCAN+rVV10 single points on the same structures for 1099 steps of smaller fragments without spin. Its barriers differed from our DFT code's by a mean 0.004 eV (0.6% of their mean size), and by at most 0.03."], "outcome": "The top is a saddle that was converged on DFT's forces, with a negative curvature along its mode. DFT relaxations from its two sides gave the structures before and after it. Those could stop at 0.05 eV/Å, so either may be a shelf and no true minimum.", "top_above_the_reactants_eV": {"rev-vdW-DF2": 2.18, "r²SCAN+rVV10": 1.85, "optB88-vdW": 2.44, "RPBE": 2.77, "range": "0.92 eV, 40% of their mean size (0.59 eV without RPBE)"}, "top_above_the_free_molecule_eV": {"rev-vdW-DF2": 1.61, "r²SCAN+rVV10": 1.04, "optB88-vdW": 1.76, "RPBE": 3.24, "range": "2.20 eV, 115% of their mean size (0.72 eV without RPBE)", "signs": "agree"}, "reaction_energy_eV": {"rev-vdW-DF2": 1.96, "r²SCAN+rVV10": 1.56, "optB88-vdW": 2.2, "RPBE": 2.53, "range": "0.97 eV, 47% of their mean size (0.64 eV without RPBE)", "signs": "agree"}, "rates": {"about": "By transition-state theory, at kT/h over the highest in free energy of the top and the two sides, with no tunnelling, diffusion or count of equivalent paths. Where two fragments meet, a constant is per site, and is to be multiplied by both coverages. The adsorbate's atoms vibrate harmonically on a rigid slab, with imaginary modes and those under 50 cm⁻¹ raised to that, which understates the entropy of what is loosely bound.", "°C": [200, 300, 400], "forward": {"rev-vdW-DF2_zero_point_change_to_the_top_eV": -0.17, "rev-vdW-DF2_prefactor_over_the_top_at_300_°C_per_s": "1.1e+11", "log10_rate_constant_per_s": {"rev-vdW-DF2": [-10.5, -6.7, -4.0], "r²SCAN+rVV10": [-7.0, -3.8, -1.5], "optB88-vdW": [-13.2, -8.9, -5.9], "RPBE": [-16.7, -11.8, -8.4], "range": [9.7, 8.0, 6.9], "range_without_RPBE": [6.2, 5.1, 4.4]}}, "backward": {"rev-vdW-DF2_zero_point_change_to_the_top_eV": 0.0, "rev-vdW-DF2_prefactor_over_the_top_at_300_°C_per_s": "6.8e+12", "log10_rate_constant_per_s": {"rev-vdW-DF2": [10.4, 10.9, 11.2], "r²SCAN+rVV10": [9.7, 10.2, 10.6], "optB88-vdW": [10.3, 10.8, 11.1], "RPBE": [10.2, 10.7, 11.0], "range": [0.7, 0.7, 0.6], "range_without_RPBE": [0.7, 0.7, 0.6]}}, "from_the_gas": {"about": "Of an ideal gas that is trapped at every collision, and then either leaves or takes this step, on 15 sites a nm².", "collisions_per_site_and_s_at_10_Pa": [9100.0, 8300.0, 7700.0], "log10_chance_per_collision": {"rev-vdW-DF2": [-20.0, -17.1, -15.0], "r²SCAN+rVV10": [-13.9, -12.1, -10.7], "optB88-vdW": [-21.6, -18.4, -16.1], "RPBE": [-37.4, -31.4, -27.2], "range": [23.5, 19.3, 16.5], "range_without_RPBE": [7.7, 6.3, 5.4]}}}, "in_rev-vdW-DF2": {"apart": {"C6H6*": "no bond to the slab", "CHCHCHCHCHCH*": "C to 3 Cu (×2); C to 1 Cu (×4)"}, "along_the_path": {"before": {"eV_against_the_top_on_the_structures_mesh": -2.19, "parting_C1–C11_Å": 1.4, "bonded": "no bond to the slab"}, "top": {"eV_against_the_top_on_the_structures_mesh": 0.0, "parting_C1–C11_Å": 2.38, "bonded": "C to 2 Cu (×2); C to 1 Cu (×4)"}, "after": {"eV_against_the_top_on_the_structures_mesh": -0.07, "parting_C1–C11_Å": 2.89, "bonded": "C to 3 Cu (×2); C to 1 Cu (×4)"}}, "at_the_top": {"bonds_to_the_slab_Å": {"C1–Cu(s)": [1.96, 2.22], "C3–Cu(s)": [2.22], "C5–Cu(s)": [2.21], "C7–Cu(s)": [2.19], "C9–Cu(s)": [2.23], "C11–Cu(s)": [1.95, 2.21]}, "own_bonds_Å": {"C1–C3": 1.4, "C3–C5": 1.44, "C5–C7": 1.43, "C7–C9": 1.44, "C9–C11": 1.4}, "bader_charge_e": -0.7, "bader_charges_e": {"C1": -0.31, "C3": -0.08, "C5": -0.1, "C7": -0.1, "C9": -0.07, "C11": -0.3}, "work_function_eV": {"clean": 5.02, "with_it": 3.9}, "d_band_centre_of_the_bonded_atoms_when_clean_eV": -2.44, "largest_move_of_a_slab_atom_Å": 0.17, "wavenumbers_cm-1": "206i 83 115 171 216 261 328 338 422 430 502 585 713 716 791 794 823 844 875 924 983 1061 1100 1159 1204 1223 1367 1369 1415 1434 2948 2956 3007 3007 3039 3052", "structure_Å": "C1 0.00 0.00 1.66; H2 0.78 0.57 2.19; C3 -0.33 -1.25 2.21; H4 0.38 -1.72 2.90; C5 -1.61 -1.88 2.12; H6 -1.66 -2.93 2.44; C7 -2.86 -1.18 2.11; H8 -3.72 -1.77 2.44; C9 -2.98 0.25 2.22; H10 -3.75 0.61 2.91; C11 -2.08 1.17 1.67; H12 -1.99 2.13 2.19; Cu(s) 0.32 -1.55 0.11; Cu(s) -0.95 0.76 0.13; Cu(s) -2.33 -1.66 0.04; Cu(s) -3.56 0.70 0.11"}}, "notes": ["In RPBE the reactant lies above the free molecule at this structure, so that method's rates here mean little.", "No barrier was sought between the gas and its adsorbed state."], "run_times": ["a search for a fragment's poses with the learned potential PET-MAD (76 atoms): 930 s on 16 vCPUs (Intel Xeon).", "a search for a step's saddles with the learned potential PET-MAD (76 atoms): 1,309 s on 16 vCPUs (Intel Xeon).", "rev-vdW-DF2 search for a saddle and its ends in our DFT code, with the learned potential PET-MAD choosing the steps (76 atoms): 315 s on 16 vCPUs (AMD EPYC).", "rev-vdW-DF2 relaxation of a slab in our DFT code (64 atoms): 33 s on 16 vCPUs (AMD EPYC).", "rev-vdW-DF2 single point on a slab in our DFT code, with a search for lower electronic states, 3 runs (64 to 76 atoms): 61 to 1,359 s each on 16 vCPUs (AMD EPYC, Intel Xeon).", "r²SCAN+rVV10 single point on a slab in our DFT code, with a search for lower electronic states, 2 runs (64 to 76 atoms): 156 to 229 s each on 16 vCPUs (AMD EPYC).", "optB88-vdW single point on a slab in our DFT code, with a search for lower electronic states, 2 runs (64 to 76 atoms): 51 to 107 s each on 16 vCPUs (AMD EPYC).", "RPBE single point on a slab in our DFT code, with a search for lower electronic states, 2 runs (64 to 76 atoms): 42 to 62 s each on 16 vCPUs (AMD EPYC).", "searches for saddles and their ends with a learned potential, and not DFT (76 atoms): 29 s on one shared H100.", "rev-vdW-DF2 force constants of an adsorbate by finite differences in our DFT code, 2 runs (76 atoms): 425 to 616 s each on 16 vCPUs (AMD EPYC, Intel Xeon)."]}